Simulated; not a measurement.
{"formula": "HfZr3C4", "space_group": "Pm-3m", "property": "electric field gradients and quadrupole couplings", "method": {"name": "r²SCAN", "program": "dft", "known_error": "In our tests on 74 crystals, 83 quadrupole couplings of various elements lay typically 10% from the measured ones, and within 25% four times in five, though small ones can be far off."}, "notes": ["The gradients are for atoms at rest. Vzz is the tensor's principal value of largest size. A coupling is the size of eQVzz/h, for the isotope's tabulated quadrupole moment Q (Stone, IAEA, INDC(NDS)-0833, 2021). A site's number counts its element's sites in the structure's order.", "Spin–orbit coupling is left out, which can move the gradients at and beside Hf. In our tests it moved some heavy elements' by next to nothing, and Bi's in Bi₂Se₃ by over half."], "structure": {"cell": {"a": 4.694}, "sites": [["Hf", "1a", 0, 0, 0], ["Zr", "3c", 0, 0.5, 0.5], ["C", "1b", 0.5, 0.5, 0.5], ["C", "3d", 0.5, 0, 0]], "relaxed_in": "r²SCAN", "starting_structure": "a calculated one from the Alexandria database"}, "values": {"sites": {"Hf": {"Vzz_1e21_V_per_m2": 0.0}, "Zr": {"Vzz_1e21_V_per_m2": -0.17, "asymmetry": 0.0, "Vzz_axis": "along ⟨100⟩ (towards a neighbouring C)", "isotope": "91Zr", "quadrupole_coupling_size_MHz": 0.711, "highest_NQR_line_MHz": 0.213}, "C1": {"Vzz_1e21_V_per_m2": 0.0}, "C2": {"Vzz_1e21_V_per_m2": -0.05, "asymmetry": 0.0}}}, "ground_state": {"method": "r²SCAN", "program": "dft", "energy_above_hull_meV_per_atom": 4, "magnetic_order": "none"}, "notes_on_the_results": {"notes": ["Among the atoms of Zr, Vzz lies along 3 different directions.", "At C2, a coarser mesh of k-points may change the gradient by up to a quarter, or by 0.04 × 10²¹ V/m² where it is small."]}, "run_times": {"this_property": ["r²SCAN single point with electric field gradients, 2 runs (8 atoms): 9 s (2,048 k-points) and 12 s (4,000 k-points) on 4 vCPUs (AMD EPYC)."]}}